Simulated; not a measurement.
{"formula": "Ti8VSb2", "space_group": "Immm", "property": "plasma frequency and Fermi velocity", "method": {"name": "r²SCAN", "program": "The DFT code and BoltzTraP2 26.3.1", "known_error": "In our tests on 28 metals, its plasma frequencies missed the measured ones by 13% in the median and were mostly too high, most of all in the magnets Fe and FeSn, at 1.7 and 2.6 times the measured."}, "notes": ["BoltzTraP2 interpolated the bands from 640 irreducible k-points. The sums over the Fermi surface are at 300 K, without spin–orbit coupling. The plasma frequency is Drude's, unscreened. All electrons are taken to have one mean free path λ, which isn't calculated. Correlations that make electrons heavier are left out.", "These are the figures of the magnetic order that is given, and can change much with that order.", "The remaining notes are on the crystal's structure and ground state.", "r²SCAN can give a metal moments that are too large, or that the real one lacks, and can choose the wrong order."], "structure": {"cell": {"a": 4.709, "b": 6.238, "c": 13.158}, "sites": [["Ti", "4g", 0, 0.2564, 0], ["Ti", "4i", 0, 0, 0.1679], ["Ti", "8l", 0, 0.2316, 0.3678], ["V", "2b", 0, 0.5, 0.5], ["Sb", "4j", 0.5, 0, 0.3123]], "relaxed_in": "r²SCAN", "starting_structure": "a calculated one from the Alexandria database"}, "values": {"plasma_frequency_eV": 1.81, "rms_fermi_velocity_1e5_m_per_s": 1.76, "resistivity_times_mean_free_path_1e-16_ohm_m2": 28.9, "lowest_plasma_frequency_eV": 1.38, "highest_plasma_frequency_eV": 2.15, "resistivity_times_mean_free_path_along_best_axis_1e-16_ohm_m2": 19.0, "resistivity_times_mean_free_path_along_worst_axis_1e-16_ohm_m2": 46.0}, "ground_state": {"method": "r²SCAN", "program": "dft", "energy_above_hull_meV_per_atom": 79, "magnetic_order": "antiferromagnetic"}, "notes_on_the_results": {"notes": ["The plasma frequency is 2.15 eV along a, 1.81 along b and 1.38 along c, with a root mean square of 1.81. On their own k-mesh, these sums have 0.71 states per eV and atom at the Fermi level.", "The resistivity times λ is 19.0 × 10⁻¹⁶ Ω m² along a, 34.1 along b and 46.0 along c, with a harmonic mean of 28.9."]}, "run_times": {"this_property": ["r²SCAN single point with band energies, 8 runs (22 atoms, 240 k-points, spin-polarised): from 38 s (bands at 46 k-points) to 3.0 min (bands at 320 k-points) on 16 vCPUs, summing to 16 min.", "BoltzTraP2, band interpolation and Boltzmann transport, 4 runs (22 atoms, 32 bands): from 4 s (112 irreducible k-points) to 8 s (640 irreducible k-points) on 4 vCPUs (Intel Xeon), summing to 24 s.", "Together these used 4.4 vCPU-hours."]}}